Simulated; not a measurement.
{"material": "Fm-3m Ca(100) on P4/nmm ZrSiS(001)", "family": "joints between two conductors", "design": {"substrate": "ZrSiS", "film": "Ca", "fit": 1}, "method": "One abrupt interface between two stoichiometric slabs in vacuum, at 0 K, with the film strained to the substrate. Indices are on the axes of each space group's standard setting. Each crystal was relaxed beforehand in r²SCAN+rVV10 in VASP. The learned potential PET-MAD ranked its faces and endings, and with D3 chose the arrangement, and but for magnetic metals and some other magnets set the film's thinning and inner displacements and each slab's far face, which DFT holds as they are. r²SCAN+rVV10 in our DFT code (PAW, 480 eV, dipole correction) relaxed up to 6 Å on each side of the interface, and the same atoms of each slab alone, for up to three pairs of endings. The values are those of the pair with the highest work of separation less the cost of its two cuts, which is the potential's less what the bare slabs gain in DFT.", "check_against_measurements": {"summary": "The works were compared with published values for 30 pairs. The 6 pairs of solid elements, whose values rest on estimated surface energies, were 0.27 J/m² off (root mean square), but the 24 of a metal on a carbide, nitride or boride, mostly measured as liquid drops and then raised by 28% (the median by which the solid metals' calculated surface energies exceed their liquids' measured surface tensions), were 1.3 J/m² too high on average, and their differences hardly beat predicting none (1.15 against 1.26 J/m²). The work functions of 41 faces, nearly all of elements, were 0.31 eV off, and 0.11 eV too low on average. Works between other compounds, and the distance, are unchecked. About a fifth of the library was added after this comparison: most of its magnets, ordered alloys and semimetals, every crystal of over 24 atoms, and those with Pr, Nd or a noble gas.", "properties": {"work of separation": {"bar": "missed, with an error in a change of 1.18 J/m², against a bar of 0.45 and 1.44 for predicting no change", "least_change_taken_as_resolved": "1.45 J/m²"}, "contact potential": {"bar": "missed, with an error in a change of 0.41 eV, against a bar of 0.30 and 0.82 for predicting no change", "least_change_taken_as_resolved": "0.45 eV"}}}, "warnings": ["Nothing tests how far the two crystals would react in time, or whether this interface could be grown. Other faces, endings or oxygen contents can give very different values."], "caution": "Some of these results are doubtful; see the notes after them.", "substrate": {"formula": "ZrSiS", "space_group": "P4/nmm", "lattice_lengths_A": [3.544, 3.544, 8.116], "face": "(001)", "cells_in_the_ending": 1, "outer_planes_before_relaxing": "S, Zr at 0.9 Å", "on_the_relaxed_bare_face": "each element's outermost atom lies at a depth of 0.0 Å for S, 1.0 Å for Zr and 3.1 Å for Si", "bare_work_function_eV": 4.86}, "film": {"formula": "Ca", "space_group": "Fm-3m", "lattice_lengths_A": [5.555, 5.555, 5.555], "face": "(100)", "cells_in_the_ending": 1, "outer_planes_before_relaxing": "Ca, Ca at 2.8 Å", "note": "The lattice lengths are the unstrained crystal's, and the bare levels the strained film's.", "bare_work_function_eV": 2.84}, "fit": "4 cells of Ca(100) on 5 of ZrSiS(001), with [01-1] along [120], in 62.8 Å² and 80 atoms; the film is strained by +0.9% and +0.9% in the plane and −1.3% along its normal", "values": {"work_of_separation_J_per_m2": 1.28, "shortest_distance_across_A": 2.68, "contact_potential_eV": -2.01}, "standard_errors": {}, "definitions": {"work_of_separation_J_per_m2": "The energy to part the interface into two relaxed slabs, with the film still strained.", "shortest_distance_across_A": "The shortest distance between an atom of the substrate and one of the film.", "contact_potential_eV": "The film's work function less the substrate's, on the bare faces that join."}, "search": ["the learned potential PET-MAD, with D3's dispersion, relaxed 32 placings, and has a work of separation of 1.44 J/m² for this one", "ZrSiS ends, before relaxing and in one cell of its face, in S, Zr at 0.9 Å"], "other_endings": [], "bonding": "shortest distance across 2.68 Å (Ca–S, the film's atom first); contacts within 1.17 times their covalent radii and 0.7 Å of both atoms' shortest: Ca–S 14.3 per nm² at 2.68–3.27 Å, Ca–Zr 1.6 per nm² at 3.30 Å", "structure": {"cell_A": [[3.544, 7.088, 0.0], [-7.088, 3.544, 0.0], [0.0, 0.0, 40.96]], "symbols": "S Zr Si Si Zr S S Zr Si Si Zr S S Zr Si Si Zr S S Zr Si Si Zr S S Zr Si Si Zr S S Zr Si Si Zr S S Zr Si Si Zr S S Zr Si Si Zr S S Zr Si Si Zr S S Zr Si Si Zr S Ca Ca Ca Ca Ca Ca Ca Ca Ca Ca Ca Ca Ca Ca Ca Ca Ca Ca Ca Ca", "substrate_atoms": 60, "positions_from_the_learned_potential_A": [[-1.77, 3.55, 6.7], [-3.54, 5.32, 7.65], [-3.55, 3.54, 9.81], [-1.77, 5.32, 9.82], [-1.77, 3.54, 11.98], [-3.54, 5.32, 12.86], [-1.77, 3.54, 14.84], [-3.54, 5.32, 15.73], [-3.54, 3.54, 17.88], [-1.78, 5.32, 17.9], [-1.78, 3.54, 20.03], [-3.59, 5.29, 21.16], [-1.77, 7.09, 6.7], [-3.54, 8.86, 7.65], [-3.55, 7.09, 9.81], [-1.77, 8.86, 9.82], [-1.77, 7.09, 11.98], [-3.54, 8.86, 12.86], [-1.77, 7.09, 14.84], [-3.54, 8.86, 15.73], [-3.54, 7.09, 17.9], [-1.77, 8.85, 17.88], [-1.77, 7.1, 20.03], [-3.5, 8.88, 21.16], [-5.31, 3.55, 6.7], [0.0, 1.77, 7.65], [3.54, 7.09, 9.81], [-5.32, 5.32, 9.82], [-5.32, 3.54, 11.98], [0.0, 1.77, 12.86], [-5.32, 3.54, 14.84], [0.0, 1.77, 15.73], [3.54, 7.08, 17.88], [-5.32, 5.32, 17.88], [-5.32, 3.54, 19.95], [0.02, 1.73, 21.16], [1.77, 3.55, 6.7], [0.0, 5.32, 7.65], [-0.0, 3.54, 9.81], [1.77, 5.32, 9.82], [-5.32, 7.09, 11.98], [0.0, 5.32, 12.86], [-5.32, 7.09, 14.84], [0.0, 5.32, 15.73], [-0.0, 3.54, 17.9], [1.77, 5.31, 17.9], [-5.32, 7.07, 20.03], [0.0, 5.31, 20.95], [1.77, 7.09, 6.7], [-3.54, 1.77, 7.65], [-0.0, 7.09, 9.81], [-1.77, 1.77, 9.82], [1.77, 7.09, 11.98], [-3.54, 1.77, 12.86], [1.77, 7.09, 14.84], [-3.54, 1.77, 15.73], [0.0, 7.09, 17.89], [-1.77, 1.77, 17.9], [1.79, 7.09, 20.02], [-3.56, 1.81, 21.16], [-3.57, 7.07, 34.26], [-0.91, 7.95, 31.62], [-3.57, 7.07, 28.9], [-0.93, 7.99, 26.15], [-3.57, 7.08, 23.33], [-5.34, 3.52, 34.26], [-2.69, 4.41, 31.62], [-5.34, 3.53, 28.9], [-2.71, 4.39, 26.15], [-5.32, 3.52, 23.14], [-0.02, 5.3, 34.26], [2.63, 6.18, 31.62], [-0.03, 5.3, 28.9], [2.66, 6.2, 26.15], [-0.03, 5.31, 23.6], [-1.8, 1.75, 34.26], [0.86, 2.64, 31.62], [-1.8, 1.75, 28.9], [0.88, 2.61, 26.14], [-1.78, 1.75, 23.33]], "relaxed_positions_A": [[-1.77, 3.55, 6.7], [-3.54, 5.32, 7.65], [-3.55, 3.54, 9.81], [-1.77, 5.32, 9.82], [-1.77, 3.54, 11.98], [-3.54, 5.32, 12.86], [-1.77, 3.54, 14.84], [-3.54, 5.32, 15.73], [-3.54, 3.55, 17.91], [-1.78, 5.32, 17.92], [-1.78, 3.55, 20.05], [-3.6, 5.32, 21.18], [-1.77, 7.09, 6.7], [-3.54, 8.86, 7.65], [-3.55, 7.09, 9.81], [-1.77, 8.86, 9.82], [-1.77, 7.09, 11.98], [-3.54, 8.86, 12.86], [-1.77, 7.09, 14.84], [-3.54, 8.86, 15.73], [-3.54, 7.09, 17.92], [-1.77, 8.85, 17.91], [-1.77, 7.1, 20.05], [-3.49, 8.86, 21.18], [-5.31, 3.55, 6.7], [0.0, 1.77, 7.65], [3.54, 7.09, 9.81], [-5.32, 5.32, 9.82], [-5.32, 3.54, 11.98], [0.0, 1.77, 12.86], [-5.32, 3.54, 14.84], [0.0, 1.77, 15.73], [3.54, 7.08, 17.91], [-5.32, 5.32, 17.91], [-5.32, 3.54, 19.99], [-0.01, 1.72, 21.18], [1.77, 3.55, 6.7], [0.0, 5.32, 7.65], [-0.0, 3.54, 9.81], [1.77, 5.32, 9.82], [-5.32, 7.09, 11.98], [0.0, 5.32, 12.86], [-5.32, 7.09, 14.84], [0.0, 5.32, 15.73], [-0.0, 3.54, 17.92], [1.78, 5.31, 17.92], [-5.32, 7.08, 20.05], [0.0, 5.32, 21.06], [1.77, 7.09, 6.7], [-3.54, 1.77, 7.65], [-0.0, 7.09, 9.81], [-1.77, 1.77, 9.82], [1.77, 7.09, 11.98], [-3.54, 1.77, 12.86], [1.77, 7.09, 14.84], [-3.54, 1.77, 15.73], [0.0, 7.09, 17.92], [-1.77, 1.77, 17.92], [1.78, 7.08, 20.05], [-3.54, 1.82, 21.18], [-3.56, 7.07, 34.56], [-0.91, 7.96, 31.92], [-3.57, 7.07, 29.2], [-0.92, 7.99, 26.36], [-3.57, 7.08, 23.44], [-5.33, 3.53, 34.56], [-2.68, 4.41, 31.92], [-5.34, 3.53, 29.2], [-2.71, 4.4, 26.36], [-5.32, 3.52, 23.29], [-0.02, 5.3, 34.56], [2.64, 6.18, 31.92], [-0.02, 5.3, 29.2], [2.67, 6.2, 26.36], [-0.03, 5.31, 23.74], [-1.79, 1.75, 34.56], [0.86, 2.64, 31.92], [-1.79, 1.76, 29.2], [0.88, 2.61, 26.36], [-1.78, 1.76, 23.44]], "largest_force_eV_per_A": 0.025}, "notes_on_the_results": {"warnings": ["ZrSiS has few states at its Fermi level, which its faces, strain or doping can therefore move, and it's calculated without spin–orbit coupling."]}, "run_times": ["structure search with the learned potential PET-MAD and D3 (80 atoms): 88 s on 16 vCPUs (Intel Xeon).", "r²SCAN+rVV10 relaxation of a slab in our DFT code, 2 runs (60 to 80 atoms): 28 to 79 s each on 16 vCPUs (AMD EPYC).", "r²SCAN+rVV10 single point of a slab in our DFT code (80 atoms): 125 s on 60 vCPUs (AMD EPYC).", "r²SCAN+rVV10 single point of a slab in our DFT code (60 atoms): 101 s on 16 vCPUs (AMD EPYC).", "r²SCAN+rVV10 relaxation of a slab in our DFT code (20 atoms): 34 s on 16 vCPUs (Intel Xeon).", "r²SCAN+rVV10 single point of a slab in our DFT code (20 atoms): 67 s on 16 vCPUs (AMD EPYC)."]}